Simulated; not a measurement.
{"formula": "CuGaSnS4", "space_group": "I-4", "property": "Raman spectrum", "method": {"name": "harmonic modes at Γ, from force constants, Born charges and Raman tensors by perturbation theory in r²SCAN, with Placzek's formula for a powder's areas at 532 nm and 300 K, off resonance", "program": "The DFT code, with our own scripts for the modes, their symmetries and their areas", "known_error": "In our tests on 40 insulators, half of 110 measured Raman lines were met within 1.4%, and nine in ten within 7%; the line of largest area was the one that is measured strongest in 8 of 10 crystals (whose spectra we took from memory), and no efficiency was set against a measured one."}, "notes": ["Strongest means of largest area. Widths aren't calculated, and a narrow line may stand taller.", "Only a few kinds of bond are examined in naming a mode's motion, so it may also stretch others.", "Copper's filled 3d levels lie too high in r²SCAN, which often makes the gap far too narrow, so the electrons' response may be several times too large.", "Stability away from Γ wasn't calculated.", "The values leave out spin–orbit coupling.", "The remaining notes are on the crystal's structure and ground state.", "r²SCAN puts Cu's and Ag's filled d levels too high, so such a compound's gap is typically 0.6 to 1.1 eV too narrow, and can close."], "caution": "Some of these results are doubtful; see the notes after them.", "structure": {"cell": {"a": 5.425, "c": 10.465}, "sites": [["Cu", "2a", 0, 0, 0], ["Ga", "2c", 0, 0.5, 0.25], ["Sn", "2b", 0, 0, 0.5], ["S", "8g", 0.2387, 0.2416, 0.8676]], "relaxed_in": "r²SCAN", "starting_structure": "a calculated one, made by putting other elements into a structure from the Materials Project or the Crystallography Open Database and relaxing it with the learned potential PET-OMat"}, "values": {"lines_allowed_by_symmetry": 13, "strongest_line_cm-1": 301, "strongest_line_percent_of_area": 49, "strongest_line_efficiency_1e-9_per_cm_per_sr": 14000, "total_efficiency_1e-9_per_cm_per_sr": 28000, "lines": [{"frequency_cm-1": 90, "symmetry": "E", "area_percent_of_strongest": 5, "kinetic_energy_and_motion": "Cu 54%, S 30%"}, {"frequency_cm-1": 95, "symmetry": "B", "area_percent_of_strongest": "<1", "kinetic_energy_and_motion": "Cu 57%, Sn 29%"}, {"frequency_cm-1": 115, "symmetry": "E", "area_percent_of_strongest": 7, "kinetic_energy_and_motion": "Sn 43%, Ga 28%, S 21%"}, {"frequency_cm-1": 163, "symmetry": "B", "area_percent_of_strongest": 3, "kinetic_energy_and_motion": "Ga 58%, S 30%"}, {"frequency_cm-1": 208, "symmetry": "B", "area_percent_of_strongest": 27, "kinetic_energy_and_motion": "S 60%, Cu 26%; stretches Cu–S"}, {"frequency_cm-1": 214, "symmetry": "A", "area_percent_of_strongest": 5, "kinetic_energy_and_motion": "S 100%"}, {"frequency_cm-1": 215, "symmetry": "E", "area_percent_of_strongest": 16, "kinetic_energy_and_motion": "S 66%, Cu 21%; stretches Cu–S"}, {"frequency_cm-1": 301, "symmetry": "A", "area_percent_of_strongest": 100, "kinetic_energy_and_motion": "S 100%"}, {"frequency_cm-1": 322, "symmetry": "E", "area_percent_of_strongest": 1, "kinetic_energy_and_motion": "S 69%, Sn 17%"}, {"frequency_cm-1": 324, "symmetry": "B", "area_percent_of_strongest": 3, "kinetic_energy_and_motion": "S 80%, Ga 20%; stretches Ga–S"}, {"frequency_cm-1": 345, "symmetry": "A", "area_percent_of_strongest": 22, "kinetic_energy_and_motion": "S 100%"}, {"frequency_cm-1": 348, "symmetry": "E", "area_percent_of_strongest": 7, "kinetic_energy_and_motion": "S 80%, Ga 16%; stretches Ga–S"}, {"frequency_cm-1": 351, "symmetry": "B", "area_percent_of_strongest": 6, "kinetic_energy_and_motion": "S 85%, Sn 15%"}], "optical_modes_by_where_symmetry_allows_them": {"Raman": "3A", "Raman and infrared": "5B + 5E"}, "mean_electronic_permittivity": 7.21}, "ground_state": {"method": "r²SCAN", "program": "dft", "energy_above_hull_meV_per_atom": 32, "magnetic_order": "none"}, "notes_on_the_results": {"notes": ["In the vibration at 301 cm⁻¹, with the largest move of an atom taken as 0.1 Å, the first-order changes of length include +0.04 Å for Ga–S (2.29 Å long), −0.08 Å for Cu–S (2.31 Å long) and +0.07 Å for Sn–S (2.43 Å long).", "With a least direct gap of only 1.29 eV in r²SCAN, the Raman strengths are rough, and in our test a gap of 1.2 eV gave ZnO the wrong strongest line. They grow fast as a gap narrows, so any error in the gap shows in them, and a laser of 2.33 eV that is near the real gap, or above it, gives other strengths, by resonance.", "Polar modes are given at their transverse frequencies, with only the Raman area that is scattered within about 15 cm⁻¹ of those. Their longitudinal and oblique waves scatter at other frequencies, up to 375 cm⁻¹, and are left out of the lines, the total and the shares."]}, "run_times": {"this_property": ["r²SCAN DFPT Γ-point phonons, permittivity and Born charges with their ground state (7 atoms, 128 k-points, further k-points of its own for the field's response): 60 s on 4 vCPUs (AMD EPYC).", "r²SCAN DFPT Raman tensors and χ⁽²⁾ with their ground state (7 atoms, 5×5×5 k-mesh, 7×7×7 k-mesh for the density and further k-points of its own for the field's response): 73 s on 16 vCPUs (AMD EPYC).", "Together these used 23 vCPU-minutes."]}}